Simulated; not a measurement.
{"formula": "SrMnRuP2", "space_group": "I-4m2", "property": "magnetic moments under pressure", "method": {"name": "r²SCAN, from cells of slightly less and more volume with the shape and atoms relaxed, at 0 K", "program": "dft", "known_error": "In our tests of r²SCAN on three strongly magnetic metals, the net moment's fall with pressure was within 12% of the measured one in two of them, but three times too small in YFe₂, and in 29 crystals whose d ln m/d ln V was 1 or more, another meta-GGA found no magnetic order in half, and typically differed by a factor of two in the rest."}, "notes": ["The remaining notes are on the crystal's structure and ground state.", "r²SCAN can give a metal moments that are too large, or that the real one lacks, and can choose the wrong order."], "caution": "The crystal's structure or ground state is in some doubt; see the notes after the results.", "structure": {"cell": {"a": 3.921, "c": 11.912}, "sites": [["Sr", "2a", 0, 0, 0], ["Mn", "2c", 0, 0.5, 0.25], ["Ru", "2d", 0, 0.5, 0.75], ["P", "4e", 0, 0, 0.3573]], "relaxed_in": "r²SCAN", "starting_structure": "a calculated one from the Open Quantum Materials Database"}, "values": {"log_moment_slope_with_log_volume": 0.75, "hydrostatic_bulk_modulus_GPa": 76.8}, "ground_state": {"method": "r²SCAN", "program": "dft", "energy_above_hull_meV_per_atom": 100, "magnetic_order": "antiferromagnetic", "kind_of_order_is_decided_in_this_method": false}, "notes_on_the_results": {"notes": ["With 2% less and more volume (steps of 0.02 in ln V), and the shape and atoms relaxed, in the same magnetic order, the pressure changes by +1.59 and −1.48 GPa, which is a bulk modulus of 76.8 GPa. Each 1% of volume changes a by 0.20% and c by 0.60%.", "The integral of the spin density's size, which is 0.77 μB per atom, changes by −1.53% when squeezed and by +1.47% when stretched, so d ln m/d ln V is 0.75.", "The remaining notes are on the crystal's structure and ground state.", "The magnetic order is undecided, since the lowest states are too close to rank with confidence.", "In its magnetic order, a distortion strains the crystal by up to 0.5% and shifts atoms by up to 0.03 Å, which is averaged out in the structure that is given."]}, "run_times": {"this_property": ["r²SCAN relaxation in a fixed cell, 7 runs (10 atoms, 525 k-points, spin-polarised): from 32 s (4 steps) to 79 s (5 steps) on 16 vCPUs, summing to 6.6 min."]}}